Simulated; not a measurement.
{"formula": "Zr2MnNi3", "space_group": "P6_3/mmc", "property": "Bader charges", "method": {"name": "r²SCAN, with Bader's analysis of the density", "program": "our DFT code", "known_error": "In our tests on over 100 crystals, our DFT code's and VASP's mean charges of an element differed by 0.01 e in the median, and by about 0.3 e at most, in perchlorates, where our DFT code's match a calculation with all the electrons."}, "notes": ["A Bader charge is not an oxidation state: in a salt it's usually smaller, and in an alloy it also counts how the atoms share the space.", "Our own script averages the atoms' charges, and gives any maximum of the density on a bond between two like atoms of a non-metal or metalloid to those atoms.", "Electrons between the atoms, as in an electride, count as an atom's unless the density has a maximum there.", "The remaining notes are on the crystal's structure and ground state.", "r²SCAN can give a metal moments that are too large, or that the real one lacks, and can choose the wrong order."], "structure": {"cell": {"a": 5.001, "c": 7.987}, "sites": [["Zr", "4f", "1/3", "2/3", 0.0615], ["Mn", "2a", 0, 0, 0], ["Ni", "6h", 0.8309, 0.6618, 0.25]], "relaxed_in": "r²SCAN", "starting_structure": "a calculated one from the Alexandria database"}, "values": {"mean_charges_e": {"Zr": 1.35, "Mn": -0.02, "Ni": -0.9}, "mean_basin_volumes_Å3": {"Zr": 14.3, "Mn": 13.2, "Ni": 14.9}}, "ground_state": {"method": "r²SCAN", "program": "our DFT code", "energy_above_hull_meV_per_atom": 47, "magnetic_order": "antiferromagnetic"}, "run_times": {"this_property": ["Our DFT code, r²SCAN single point with Bader charges (24 atoms, 300 k-points, spin-polarised): 2.0 min on 16 vCPUs (Intel Xeon)."]}}